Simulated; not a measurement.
{"material": "amorphous SiO₂/largely crystalline HfO₂ with an oxide layer of 75% Mo and 25% Te", "family": "dipole layers between amorphous silica and largely crystalline hafnia", "design": {"dopant": "Te", "codopant": "Mo", "share": 75}, "added_cations_1e14_per_cm2": {"Mo": 5.44, "Te": 1.81}, "method": "Learned potentials made this structure. NEP89 quenched the two films, and PET-MAD relaxed them, and then, with every mass set to 25 u, melted the middle of the stack at 5000 K, held it at 3200 K for 4.5 ps, cooled it to 1400 K in 9 ps and then to 100 K, and relaxed it. r²SCAN at 500 eV (PAW, Γ point, dipole correction) then relaxed it for up to 12 steps, towards 0.12 eV/Å. Atoms tagged 0 stayed where the potentials put them, and those tagged 2 moved as one body. The undoped stacks' and crystalline oxides' values were calculated beforehand in the DFT code, with the same PAW files. A threshold shift is the vacuum step of a blank, which is the same stack with a layer of HfO₂, less this stack's.", "check_against_measurements": "This method missed its check: for six elements, differences between mean shifts were 0.32 V off, where 0.25 was allowed and predicting no change gives 0.44. That supports a large change's direction, and not its size. The other quantities are unchecked. No measured shift was compared for Mo. No measured shift was compared for Te.", "limits": "There is no silicon channel, gate metal or fixed charge, and the layer was put at the interface by hand. The potentials have no explicit long-range electrostatics. PET-MAD's energies favour large dipoles more than r²SCAN's do, so it probably exaggerates differences between layers. The slab's free faces can set its gap. The melt's height is fixed by an assumed volume for each oxide, which the added thickness mostly repeats.", "note": "This is one small glass. Its step scatters from glass to glass by 0.6 to 1.2 V, depending on the layer, so only the mean of many is a prediction. A state's shares are as the DFT code divides it among the atoms, and another division would give other shares.", "zero_of_the_shifts": "The blank only adds HfO₂ to HfO₂, which should shift nothing, yet its vacuum step lies 0.26 ± 0.05 V from that of the stack with no layer, for an unknown cause. So the zero of these shifts is unsure by about that much, and those from the blank were mostly more negative than the measured ones.", "threshold_shift_of_all_cells_V": {"mean": -0.479, "standard_error": 0.072, "cells": 123, "mean_from_the_stack_with_no_layer": -0.195}, "r2SCAN": {"vacuum_step_hafnia_less_silica_eV": -1.165, "slab_gap_eV": 1.929, "highest_filled_state_shares": {"O": 0.69, "Si": 0.0, "Hf": 0.05, "Mo": 0.0, "Te": 0.26}, "lowest_empty_state_shares": {"O": 0.36, "Si": 0.01, "Hf": 0.02, "Mo": 0.61, "Te": 0.0}, "threshold_shift_V": -0.512, "largest_force_left_eV_per_angstrom": 0.112, "dopants": {"Mo": {"effective_coordination_number": 3.91, "oxygen_bond_angstrom": 1.779, "share_of_its_oxygens_on_Si": 0.16, "share_of_its_oxygens_on_Hf": 0.56}, "Te": {"effective_coordination_number": 3.88, "oxygen_bond_angstrom": 1.951, "share_of_its_oxygens_on_Si": 0.12, "share_of_its_oxygens_on_Hf": 0.88}}, "Si_O_Si_bridges": 46, "oxygens_on_one_Si": 5, "O_O_bonds": 0}, "structure_from_the_learned_potentials": {"cell_angstrom": [10.5, 10.5, 31.0], "elements": "O O O O Si O O Si Si Si O O Si O O O O Si Si O O O O O Si Si O Si O O O O O Si Si Si O Si Si Si Si O O O O O O Si O O O O O O O O O O Si Si Si O O Si O O Si O O O Si O O O Hf O O Hf O O O Hf O O Hf O Hf Hf O O O O Hf Hf Hf O O O Hf Hf O O O O O O O Hf Hf Hf Hf O O Hf Hf O O O O Hf O O Hf Hf O Hf O Hf O O O Hf O O O O O O Hf O O O O O Mo Te Mo O Mo O O O O O Mo O O O O O Te O O O Mo O Mo O O O O O O O", "tags": "010010111110011101101110100110101000000001110010011010100001000001101110212112121222212221121112211222222211111112221111121121121212121222221211111111111111111111111111111111", "positions_angstrom": [[6.782, 2.084, 7.643], [9.149, 8.518, 10.991], [2.41, 1.189, 8.44], [6.141, 0.869, 5.403], [1.721, 7.9, 10.781], [6.708, 7.78, 6.672], [7.484, 2.149, 15.907], [9.244, 1.378, 11.988], [10.294, 5.58, 9.916], [6.09, 8.475, 11.861], [5.639, 3.417, 14.106], [4.824, 8.987, 5.524], [7.979, 6.825, 7.09], [4.879, 2.105, 12.263], [4.85, 5.706, 10.311], [0.575, 6.942, 10.21], [10.348, 5.186, 8.325], [2.787, 2.014, 9.751], [8.293, 7.492, 10.042], [9.706, 1.882, 8.046], [1.32, 2.294, 10.333], [5.133, 7.283, 12.393], [8.75, 5.953, 10.368], [5.014, 4.557, 7.84], [4.985, 0.888, 11.181], [10.426, 5.354, 6.71], [1.465, 5.712, 6.258], [1.019, 3.208, 11.62], [2.051, 9.008, 9.616], [2.702, 5.34, 8.536], [0.456, 4.575, 10.984], [10.083, 3.88, 6.153], [10.274, 2.549, 12.425], [9.359, 0.531, 8.88], [7.016, 2.098, 6.03], [4.957, 0.007, 6.131], [5.346, 5.989, 5.582], [6.513, 0.741, 8.5], [1.21, 9.049, 8.164], [5.143, 7.518, 6.191], [9.977, 2.309, 6.499], [6.784, 7.938, 10.481], [9.852, 0.01, 12.532], [1.091, 8.672, 12.055], [9.336, 6.486, 6.214], [7.905, 10.429, 8.519], [3.497, 0.849, 10.607], [2.366, 6.455, 7.409], [0.948, 1.643, 6.164], [5.34, 9.892, 11.703], [6.053, 1.181, 9.989], [7.331, 5.355, 7.279], [8.526, 4.511, 16.846], [8.602, 1.874, 5.69], [3.701, 3.367, 9.705], [1.222, 7.476, 7.954], [6.362, 3.542, 5.63], [3.753, 7.246, 7.055], [2.174, 0.802, 6.844], [4.208, 6.133, 11.766], [5.979, 4.816, 6.56], [10.334, 9.829, 8.439], [5.356, 10.391, 7.729], [4.13, 4.898, 9.157], [1.809, 9.721, 6.816], [2.854, 6.905, 11.348], [4.006, 3.236, 13.165], [3.577, 0.885, 6.024], [7.854, 1.74, 12.776], [4.132, 4.833, 12.706], [10.021, 8.946, 12.287], [8.545, 7.534, 8.409], [7.702, 5.633, 23.77], [0.174, 5.579, 20.571], [2.45, 6.752, 24.067], [7.4, 1.657, 19.569], [4.453, 7.794, 19.921], [9.452, 1.5, 24.068], [6.035, 1.826, 21.876], [7.7, 8.159, 23.578], [0.144, 5.721, 15.286], [4.2, 4.168, 25.167], [4.192, 2.911, 23.584], [5.951, 8.124, 25.53], [2.45, 1.503, 24.068], [3.12, 3.149, 17.892], [5.952, 6.75, 24.062], [4.2, 9.417, 25.165], [2.453, 5.318, 25.597], [0.687, 4.489, 17.871], [5.033, 10.079, 18.398], [0.697, 8.158, 23.581], [7.971, 2.602, 21.364], [9.19, 8.616, 18.914], [4.112, 2.713, 21.561], [5.954, 5.316, 25.59], [0.699, 2.909, 23.586], [1.816, 9.607, 21.449], [0.707, 0.588, 20.892], [5.952, 1.501, 24.067], [9.451, 2.873, 25.538], [2.448, 8.125, 25.536], [5.951, 0.065, 25.593], [2.452, 0.067, 25.594], [4.2, 0.386, 23.775], [7.7, 2.908, 23.583], [5.987, 6.807, 21.873], [0.912, 3.833, 21.562], [6.001, 0.339, 20.058], [7.339, 8.284, 21.449], [4.197, 6.076, 21.05], [2.484, 6.852, 21.862], [5.911, 3.605, 17.768], [0.7, 9.414, 25.165], [7.701, 9.413, 25.163], [9.452, 0.063, 25.595], [0.747, 2.663, 20.037], [9.383, 7.208, 22.0], [9.408, 3.973, 22.053], [8.004, 2.848, 17.851], [6.053, 9.717, 21.672], [7.702, 0.384, 23.776], [1.076, 2.372, 17.899], [1.462, 9.438, 17.653], [9.45, 8.122, 25.533], [0.832, 7.939, 21.271], [2.879, 4.361, 21.415], [7.702, 4.167, 25.163], [1.362, 0.492, 18.971], [9.45, 5.316, 25.592], [2.299, 1.781, 21.924], [0.702, 4.165, 25.17], [9.681, 1.948, 17.773], [5.95, 2.876, 25.535], [4.479, 1.953, 19.723], [0.702, 0.382, 23.775], [0.703, 5.631, 23.776], [2.45, 2.875, 25.54], [9.453, 6.75, 24.063], [4.192, 8.161, 23.581], [9.443, 1.395, 21.865], [4.2, 5.635, 23.775], [5.252, 4.213, 20.686], [8.372, 3.887, 19.672], [4.702, 8.318, 18.23], [1.8, 1.637, 14.82], [9.765, 9.187, 15.431], [8.142, 7.081, 19.751], [4.51, 3.736, 18.774], [0.976, 8.737, 15.743], [3.994, 5.448, 18.999], [5.948, 7.44, 17.469], [9.175, 1.118, 10.39], [6.689, 6.289, 14.861], [10.068, 5.452, 16.851], [9.9, 9.705, 17.397], [5.817, 0.614, 14.445], [0.825, 8.197, 19.182], [7.092, 8.618, 13.135], [7.384, 9.396, 19.565], [8.735, 5.518, 20.869], [5.018, 8.466, 15.194], [9.63, 7.06, 17.509], [9.786, 0.314, 15.007], [6.724, 2.018, 14.296], [9.647, 8.318, 13.762], [6.602, 7.972, 14.851], [2.345, 3.153, 12.552], [2.016, 0.764, 16.569], [3.116, 8.241, 17.416], [9.782, 9.46, 20.704], [7.961, 8.75, 15.912], [0.953, 2.94, 15.81], [3.486, 2.547, 14.633]]}, "structure_after_r2SCAN": {"cell_angstrom": [10.5, 10.5, 31.0], "elements": "O O O O Si O O Si Si Si O O Si O O O O Si Si O O O O O Si Si O Si O O O O O Si Si Si O Si Si Si Si O O O O O O Si O O O O O O O O O O Si Si Si O O Si O O Si O O O Si O O O Hf O O Hf O O O Hf O O Hf O Hf Hf O O O O Hf Hf Hf O O O Hf Hf O O O O O O O Hf Hf Hf Hf O O Hf Hf O O O O Hf O O Hf Hf O Hf O Hf O O O Hf O O O O O O Hf O O O O O Mo Te Mo O Mo O O O O O Mo O O O O O Te O O O Mo O Mo O O O O O O O", "tags": "010010111110011101101110100110101000000001110010011010100001000001101110212112121222212221121112211222222211111112221111121121121212121222221211111111111111111111111111111111", "positions_angstrom": [[6.782, 2.084, 7.643], [9.238, 8.493, 11.009], [2.41, 1.189, 8.44], [6.141, 0.869, 5.403], [1.777, 7.914, 10.773], [6.708, 7.78, 6.672], [7.778, 2.388, 15.859], [9.338, 1.394, 11.971], [10.332, 5.581, 9.916], [6.187, 8.544, 11.877], [5.856, 3.522, 13.989], [4.824, 8.987, 5.524], [7.979, 6.825, 7.09], [4.933, 2.161, 12.217], [4.896, 5.734, 10.264], [0.663, 6.911, 10.22], [10.348, 5.186, 8.325], [2.818, 2.001, 9.75], [8.345, 7.51, 10.048], [9.706, 1.882, 8.046], [1.37, 2.265, 10.374], [5.271, 7.317, 12.386], [8.798, 5.971, 10.378], [5.014, 4.557, 7.84], [5.026, 0.913, 11.182], [10.426, 5.354, 6.71], [1.465, 5.712, 6.258], [1.093, 3.225, 11.629], [2.064, 9.026, 9.601], [2.702, 5.34, 8.536], [0.494, 4.555, 10.96], [10.083, 3.88, 6.153], [10.365, 2.556, 12.447], [9.359, 0.531, 8.88], [7.016, 2.098, 6.03], [4.957, 0.007, 6.131], [5.346, 5.989, 5.582], [6.513, 0.741, 8.5], [1.21, 9.049, 8.164], [5.143, 7.518, 6.191], [9.977, 2.309, 6.499], [6.855, 8.013, 10.479], [9.953, 0.019, 12.47], [1.159, 8.652, 12.066], [9.336, 6.486, 6.214], [7.905, 10.429, 8.519], [3.544, 0.841, 10.596], [2.366, 6.455, 7.409], [0.948, 1.643, 6.164], [5.388, 9.94, 11.748], [6.082, 1.192, 9.985], [7.331, 5.355, 7.279], [8.911, 4.808, 16.75], [8.602, 1.874, 5.69], [3.71, 3.371, 9.709], [1.222, 7.476, 7.954], [6.362, 3.542, 5.63], [3.753, 7.246, 7.055], [2.174, 0.802, 6.844], [4.317, 6.211, 11.727], [5.979, 4.816, 6.56], [10.334, 9.829, 8.439], [5.356, 10.391, 7.729], [4.13, 4.898, 9.157], [1.809, 9.721, 6.816], [2.975, 6.997, 11.323], [4.141, 3.33, 13.105], [3.577, 0.885, 6.024], [7.953, 1.756, 12.755], [4.232, 4.911, 12.662], [10.096, 8.946, 12.309], [8.545, 7.534, 8.409], [8.138, 5.906, 23.656], [0.566, 5.844, 20.449], [2.886, 7.025, 23.953], [7.818, 1.919, 19.466], [4.811, 8.141, 19.899], [9.888, 1.773, 23.954], [6.459, 2.106, 21.764], [8.136, 8.432, 23.464], [0.503, 5.841, 15.058], [4.636, 4.441, 25.053], [4.628, 3.185, 23.47], [6.386, 8.398, 25.416], [2.886, 1.776, 23.954], [3.462, 3.52, 17.853], [6.388, 7.024, 23.948], [4.635, 9.69, 25.051], [2.889, 5.591, 25.483], [1.061, 4.822, 17.711], [5.431, 10.344, 18.299], [1.133, 8.431, 23.467], [8.402, 2.858, 21.257], [9.585, 8.87, 18.77], [4.535, 2.986, 21.447], [6.389, 5.589, 25.476], [1.134, 3.182, 23.472], [2.223, 9.851, 21.308], [1.124, 0.846, 20.787], [6.387, 1.774, 23.953], [9.887, 3.146, 25.424], [2.884, 8.398, 25.422], [6.386, 0.338, 25.479], [2.887, 0.34, 25.48], [4.636, 0.659, 23.66], [8.136, 3.182, 23.468], [6.423, 7.103, 21.752], [1.329, 4.12, 21.462], [6.428, 0.597, 19.942], [7.799, 8.564, 21.331], [4.617, 6.368, 20.963], [2.881, 7.107, 21.754], [6.295, 3.942, 17.687], [1.136, 9.687, 25.051], [8.137, 9.686, 25.049], [9.887, 0.336, 25.481], [1.148, 2.953, 19.939], [9.815, 7.478, 21.894], [9.832, 4.23, 21.938], [8.358, 3.147, 17.753], [6.538, 10.01, 21.58], [8.137, 0.657, 23.662], [1.452, 2.672, 17.82], [1.845, 9.719, 17.538], [9.886, 8.395, 25.419], [1.235, 8.185, 21.144], [3.298, 4.626, 21.301], [8.138, 4.44, 25.049], [1.761, 0.768, 18.874], [9.885, 5.589, 25.478], [2.734, 2.037, 21.802], [1.137, 4.438, 25.056], [10.051, 2.287, 17.735], [6.385, 3.149, 25.421], [4.916, 2.264, 19.595], [1.137, 0.655, 23.661], [1.138, 5.904, 23.662], [2.885, 3.149, 25.426], [9.888, 7.023, 23.949], [4.628, 8.434, 23.466], [9.868, 1.65, 21.757], [4.635, 5.908, 23.661], [5.659, 4.511, 20.591], [8.751, 4.188, 19.584], [5.069, 8.583, 18.188], [2.024, 1.802, 14.77], [10.051, 9.4, 15.426], [8.627, 7.286, 19.588], [4.894, 4.069, 18.697], [1.323, 9.099, 15.611], [4.416, 5.805, 18.937], [6.316, 7.653, 17.497], [9.203, 1.146, 10.38], [7.132, 6.523, 14.929], [10.454, 5.736, 16.648], [10.283, 10.048, 17.328], [5.982, 0.791, 14.556], [1.174, 8.446, 19.048], [7.25, 8.753, 13.087], [7.778, 9.628, 19.442], [9.144, 5.778, 20.766], [5.322, 8.574, 15.214], [10.066, 7.448, 17.136], [9.991, 0.494, 14.892], [6.931, 2.152, 14.303], [9.776, 8.4, 13.831], [6.937, 8.195, 14.879], [2.43, 3.227, 12.548], [2.388, 1.047, 16.515], [3.48, 8.505, 17.374], [10.164, 9.718, 20.584], [8.208, 9.086, 15.958], [1.198, 3.138, 15.712], [3.686, 2.72, 14.594]]}, "run_times": ["melt and quench of 2 cells with the learned potential PET-MAD, 64 runs (174 atoms): 2,649 to 7,517 s each on 4 vCPUs (AMD EPYC, Intel Xeon).", "r²SCAN relaxation, 128 runs (174 atoms): 119 to 996 s each on 16 vCPUs (AMD EPYC, Intel Xeon).", "HSE06 single point, 4 runs (174 atoms): 611 to 1,104 s each on 16 vCPUs (AMD EPYC, Intel Xeon)."]}